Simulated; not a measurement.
{"formula": "Mg5(BO3)3F", "space_group": "Pnma", "property": "point defect", "of": {"defect": "B vacancy", "site": ["B", "8d", 0.0743, 0.576, 0.0354]}, "method": {"name": "r²SCAN supercell at one k-point, searched from several starting structures in PBEsol, corrected for its size, and set against HSE06's band edges", "program": "VASP 6.6.1, with our DFT code for the band edges and the permittivity, and pydefect 0.10.1 for the correction", "known_error": "This sort of defect wasn't checked systematically, but donors' levels deeper than 0.1 eV were 0.4 eV from measured ones on average, and anion vacancies' 0.6 eV; formation energies were 0.5 eV off for Schottky and Frenkel pairs, nearly all in halides, and a like calculation of neutral oxygen vacancies was 0.8 eV off."}, "notes": ["Each charge's spin was chosen at a k-point that splits degenerate levels, and in PBEsol unless another came close there, so a higher one may be the true one. Only the nearest neighbours are listed, so longer bonds may be left out.", "The remaining notes are on the crystal's structure and ground state.", "The gap in r²SCAN is typically 20 to 30% too narrow, by our tests."], "caution": "Some of these results are doubtful; see the notes after them.", "values": {"stable_charges": null, "transition_levels": null, "formation_energy_with_fermi_level_at_valence_band_top_eV": null, "formation_energy_with_fermi_level_in_mid_gap_eV": null}, "structure": {"cell": {"a": 10.046, "b": 14.822, "c": 4.528}, "sites": [["Mg", "4c", 0.0808, 0.25, 0.0027], ["Mg", "8d", 0.1312, 0.0571, 0.4996], ["Mg", "8d", 0.1515, 0.6487, 0.4891], ["B", "4c", 0.2223, 0.25, 0.4538], ["B", "8d", 0.0743, 0.576, 0.0354], ["O", "4c", 0.2537, 0.25, 0.7486], ["O", "8d", 0.0079, 0.1352, 0.8112], ["O", "8d", 0.0542, 0.5546, 0.7431], ["O", "8d", 0.1845, 0.5455, 0.194], ["O", "8d", 0.2007, 0.171, 0.2975], ["F", "4c", 0.4427, 0.25, 0.1849]], "relaxed_in": "r²SCAN", "starting_structure": "a calculated one from the Materials Project"}, "ground_state": {"method": "r²SCAN", "program": "our DFT code", "energy_above_hull_meV_per_atom": 0, "magnetic_order": "none"}, "notes_on_the_results": {"notes": ["Charges from +3 to −3 were calculated, in a supercell of 144 atoms whose images lie 9.1 Å apart. There, at one mean-value k-point, away from Γ, VASP relaxed 49 defect structures with PBEsol, and then, with r²SCAN, the best at each charge that the defect held. A relaxation stops, often at its first step in the second functional, once it is predicted to gain under 4 meV more in the first or 8 meV in the second, and that gain is counted. One that runs out of steps may have up to 50 meV left. The size correction (after Kumagai and Oba) uses a static permittivity of 6.5 to 7.2 by axis. Of two sites it is on the one that is lowest at a charge of −3, by 1.32 eV in PBEsol. Its other charges were started only there, and on another site its levels may differ.", "The band edges are HSE06's, by our DFT code, 7.3 eV apart. Aligned by the mean electrostatic potential, HSE06's valence-band top lies 0.90 eV below r²SCAN's, and its conduction-band bottom 0.21 eV above r²SCAN's, whose gap is 6.15 eV with the supercell's settings. Unless it is said below, a deep level stays put while those edges move, so its depth changes by that edge's shift.", "The defect's levels aren't settled, since at a charge of +3 and +2 a run didn't finish or didn't settle.", "The study goes on without counting those runs of the defect, so none of the numbers below is settled. That leaves no calculated state at a charge of +3 and +2, though one there may be stable. It may lie far lower, so any formation energy below may be far too high, and any charge beyond those that were calculated is a guess. As the Fermi level rises through the gap, the defect's charge goes from +1 to −1, then −2, then −3. (+1/−1) lies 2.51 eV above the valence-band top and 4.76 eV below the conduction-band bottom. It takes more than one electron at once, but there the charge 0 lies 0.07 eV higher, so near that a negative U isn't shown. (−1/−2) lies 3.35 eV above the valence-band top and 3.92 eV below the conduction-band bottom. (−2/−3) lies 4.52 eV above the valence-band top and 2.75 eV below the conduction-band bottom.", "At a charge of −3, its 3 nearest O (at first 1.39 Å away) move by 0.2 to 0.6 Å outwards. At a charge of −2, with one unpaired electron and 91% of the atoms' spin on two O, its 3 nearest O (at first 1.39 Å away) move by 0.2 to 0.4 Å outwards. At a charge of −1, with two unpaired electrons and 81% of the atoms' spin on two O, its 3 nearest O (at first 1.39 Å away) move by 0.1 to 0.4 Å outwards. At a charge of +1, one O atom nearby moves 1.3 Å, into the empty site, and then has 2 O at 1.47 Å.", "Formation energy, not settled: 3.08 eV with the Fermi level in mid-gap (1.98 eV at the valence-band top and −6.94 eV at the conduction-band bottom), under the conditions of growth that favour the defect most, with a chemical potential, counted from the element at 0 K, of −5.33 eV for B, in equilibrium with O₂ gas at 1000 K and 1 bar, solid Mg₃(BO₃)F₃ from the Materials Project and solid MgO from the Materials Project. Under the conditions that favour it least, it costs 5.21 eV more. Where the energy is below zero, the defect would form until it had moved the Fermi level.", "At a charge of −1 the defect can capture an electron from the conduction-band bottom, which frees 3.92 eV. Its luminescence isn't settled, since its levels aren't, so these numbers are only for information. The atoms then move, by 1.9 amu^½ Å in mass-weighted distance, and give 1.10 eV to phonons, so the emission peaks at 2.82 eV. Of that relaxation, 0.38 eV is the correction for the cell's size, mostly for the ions' polarisation beyond it. The motion and its forces are only those within the cell. By the forces that set off that motion, the phonons' mean energy is 74 meV, and so the Huang–Rhys factor is 15. That makes the band 0.67 eV wide at half its height in the cold, and 0.71 eV at 300 K. The two states' parabolas cross 1.8 eV up, which is the classical barrier to capture without light. Any error in HSE06's gap passes into these energies.", "At a charge of +3, +2 and +1 at least one starting structure didn't settle, or rearranged the whole cell, and is left out. At a charge of −1 or above, the vacancy's holes can bond the anions around it in many ways. So further starting structures brought those anions together, or moved one towards the empty site. The most promising new structures, if any, were also relaxed in r²SCAN, and count where it finds them clearly lower. A still lower one isn't ruled out."]}, "run_times": {"this_property": ["Our DFT code, r²SCAN single point (72 atoms, 16 k-points): 11 s on 16 vCPUs (AMD EPYC).", "Our DFT code, HSE06 single point with band energies (72 atoms, 8 k-points, bands at 1 k-point): 3.1 min on 32 vCPUs (AMD EPYC).", "Our DFT code, r²SCAN single point with band energies (72 atoms, 32 k-points, bands at 4 k-points): 20 s on 16 vCPUs (AMD EPYC).", "Our DFT code, r²SCAN DFPT Γ-point phonons, permittivity and Born charges with their ground state (72 atoms, 16 k-points, further k-points of its own for the field's response): 5.1 min on 16 vCPUs (AMD EPYC).", "pydefect, finite-size charge corrections, 46 runs: 2 to 4 s each on 4 vCPUs, summing to 2.1 min.", "Its runs, timed or not, include those on the perfect crystal, and any on an element, but not those behind its hull of competing phases."]}}